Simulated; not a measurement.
{"formula": "V8Zn2C3N3", "space_group": "P-3m1", "property": "plasma frequency and Fermi velocity", "method": {"name": "r²SCAN", "program": "The DFT code and BoltzTraP2 26.3.1", "known_error": "In our tests on 28 metals, its plasma frequencies missed the measured ones by 13% in the median and were mostly too high, most of all in the magnets Fe and FeSn, at 1.7 and 2.6 times the measured."}, "notes": ["BoltzTraP2 interpolated the bands from 3868 irreducible k-points. The sums over the Fermi surface are at 300 K, without spin–orbit coupling, averaged over magnetic domains. The plasma frequency is Drude's, unscreened. All electrons are taken to have one mean free path λ, which isn't calculated. Correlations that make electrons heavier are left out.", "These are the figures of the magnetic order that is given, and can change much with that order.", "The remaining notes are on the crystal's structure and ground state.", "r²SCAN can give a metal moments that are too large, or that the real one lacks, and can choose the wrong order."], "caution": "The crystal's structure or ground state is in some doubt; see the notes after the results.", "values": {"plasma_frequency_eV": 1.53, "rms_fermi_velocity_1e5_m_per_s": 1.57, "resistivity_times_mean_free_path_1e-16_ohm_m2": 37.9, "lowest_plasma_frequency_eV": 0.71, "highest_plasma_frequency_eV": 1.8, "resistivity_times_mean_free_path_along_best_axis_1e-16_ohm_m2": 27.4, "resistivity_times_mean_free_path_along_worst_axis_1e-16_ohm_m2": 162}, "structure": {"cell": {"a": 2.918, "c": 22.502}, "sites": [["V", "2c", 0, 0, 0.1552], ["V", "2c", 0, 0, 0.3469], ["V", "2d", "1/3", "2/3", 0.0546], ["V", "2d", "1/3", "2/3", 0.4454], ["Zn", "2d", "1/3", "2/3", 0.251], ["C", "1a", 0, 0, 0], ["C", "2d", "1/3", "2/3", 0.8911], ["N", "1b", 0, 0, 0.5], ["N", "2d", "1/3", "2/3", 0.608]], "relaxed_in": "r²SCAN", "starting_structure": "a calculated one from the Open Quantum Materials Database"}, "ground_state": {"method": "r²SCAN", "program": "dft", "energy_above_hull_meV_per_atom": 75, "magnetic_order": "antiferromagnetic"}, "notes_on_the_results": {"notes": ["The plasma frequency is 1.80 eV in the ab plane and 0.71 along c, with a root mean square of 1.53. On their own k-mesh, these sums have 0.38 states per eV and atom at the Fermi level.", "The resistivity times λ is 27.4 × 10⁻¹⁶ Ω m² in the ab plane and 162 along c, with a harmonic mean of 37.9.", "The remaining notes are on the crystal's structure and ground state.", "In its magnetic order, a distortion strains the crystal by up to 0.6% and shifts atoms by up to 0.04 Å, which is averaged out in the structure that is given."]}, "run_times": {"this_property": ["r²SCAN single point with band energies, 20 runs (32 atoms, 576 k-points, spin-polarised): from 3.5 min (bands at 73 k-points) to 9.7 min (bands at 430 k-points) on 16 vCPUs (Intel Xeon), summing to 2.2 h.", "BoltzTraP2, band interpolation and Boltzmann transport, 4 runs (32 atoms, 26 bands): from 6 s (73 irreducible k-points) to 12 s (1,334 irreducible k-points) on 4 vCPUs, summing to 33 s.", "BoltzTraP2, band interpolation and Boltzmann transport (32 atoms, 26 bands, 3,868 irreducible k-points): 44 s on 32 vCPUs (Intel Xeon).", "Together these used 35 vCPU-hours."]}}